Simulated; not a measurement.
{"formula": "CaNi4O8", "space_group": "R-3m", "property": "a calculation that gave no result", "of": {"calculation": "a slab", "settings": {"faces": 3, "most_electrons": 3000, "hybrid_electrons": 1200, "states": true, "thickness": 12, "hybrid": true}, "face": "(0 0 0 1)", "cut": "1 of 2"}, "method": {"name": "a slab, for the crystal as relaxed in r²SCAN+U (U = 2.4 eV on Ni)", "program": "dft"}, "notes": ["The remaining notes are on the crystal's structure and ground state.", "In our tests on oxides of divalent Mn or Ni, the gap in r²SCAN with a U was mostly too narrow, by up to 1.8 eV.", "r²SCAN+U can choose the wrong magnetic order, or give one to a crystal that really has none."], "structure": {"cell": {"a": 5.662, "c": 16.746}, "sites": [["Ca", "3a", 0, 0, 0], ["Ni", "3b", 0, 0, 0.5], ["Ni", "9d", 0.5, 0, 0.5], ["O", "6c", 0, 0, 0.2233], ["O", "18h", 0.1557, 0.8443, 0.1073]], "relaxed_in": "r²SCAN+U (U = 2.4 eV on Ni)", "starting_structure": "a calculated one from the Materials Project"}, "ground_state": {"method": "r²SCAN+U", "program": "dft", "energy_above_hull_meV_per_atom": 24, "magnetic_order": "antiferromagnetic"}, "notes_on_the_results": {"notes": ["The slab of (0 0 0 1) gave no values. A run needed more time or memory than it was given."]}, "run_times": {"this_calculation": ["The learned potential PET-OMat, first guess at the structure, which DFT may not use (26 atoms): 13 s on 4 vCPUs (Intel Xeon).", "The learned potential PET-OMat, screening and relaxations of candidate slabs, 4 runs: from 49 s (at most 96 atoms, 1 face) to 5.8 min (at most 200 atoms, 6 faces) on 16 vCPUs, summing to 10 min.", "r²SCAN+U single point, with its SCF unconverged, 4 runs (spin-polarised, cell with vacuum): from 45 min to 1.9 h (both of those: 78 atoms, 60 k-points) on 32 vCPUs (AMD EPYC), summing to 5.2 h.", "r²SCAN+U single point, with its SCF unconverged, 2 runs (78 atoms, spin-polarised, cell with vacuum): 19 min (15 k-points) and 72 min (25 k-points) on 16 vCPUs (AMD EPYC).", "r²SCAN+U single point, out of memory, 3 runs (spin-polarised, cell with vacuum): from 22 s (130 atoms, 15 k-points) to 22 s (78 atoms, 100 k-points) on 32 vCPUs (AMD EPYC), summing to 66 s.", "r²SCAN+U single point, 8 runs (spin-polarised): from 2.1 min (26 atoms, 720 k-points) to 3.4 h (78 atoms, 25 k-points, cell with vacuum) on 32 vCPUs (AMD EPYC), summing to 10 h.", "r²SCAN+U single point, 10 runs (spin-polarised): from 37 s (26 atoms, 100 k-points) to 37 min (52 atoms, 100 k-points, cell with vacuum) on 16 vCPUs, summing to 98 min.", "r²SCAN+U relaxation in a fixed cell, 5 runs (spin-polarised, cell with vacuum): from 13 min (52 atoms, 12 k-points, 8 steps) to 36 min (52 atoms, 28 k-points, 6 steps) on 16 vCPUs (AMD EPYC), summing to 2.0 h.", "r²SCAN+U relaxation in a fixed cell, 3 runs (spin-polarised, cell with vacuum): from 18 min (78 atoms, 28 k-points, 4 steps) to 91 min (78 atoms, 49 k-points, 7 steps) on 32 vCPUs (AMD EPYC), summing to 2.4 h.", "r²SCAN+U single point with band energies (130 atoms, 15 k-points, bands at 17 k-points, spin-polarised, cell with vacuum): 83 min on 32 vCPUs (Intel Xeon).", "r²SCAN+U single point with band energies, 2 runs (26 atoms, bands at 1 k-point, spin-polarised): 24 s (64 k-points) and 30 s (30 k-points) on 16 vCPUs (AMD EPYC).", "HSE06 single point with band energies (26 atoms, 30 k-points, bands at 4 k-points, spin-polarised): 14 min on 16 vCPUs (Intel Xeon).", "HSE06 single point, with its SCF unconverged (78 atoms, 6 k-points, spin-polarised, cell with vacuum): 12 min on 32 vCPUs (AMD EPYC).", "HSE06 single point, with its SCF unconverged (52 atoms, 16 k-points, spin-polarised, cell with vacuum): 17 min on 16 vCPUs (Intel Xeon).", "HSE06 single point (78 atoms, 6 k-points, spin-polarised, cell with vacuum): 2.1 h on 32 vCPUs (AMD EPYC).", "HSE06 single point, unfinished, 2 runs (52 atoms, spin-polarised, cell with vacuum): 5.0 h (12 k-points) and 6.7 h (16 k-points) on 16 vCPUs (AMD EPYC).", "Together these used 969 vCPU-hours."]}}